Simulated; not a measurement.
{"formula": "Y2Co4InGe3", "space_group": "P-4m2", "property": "magnetic ground state among collinear orders", "method": {"name": "r²SCAN", "program": "dft", "known_error": "On metals of V to Ni other than oxides and halides in our tests, it told rightly whether a magnet has a net moment or is an antiferromagnet in 82 of 96, made strong magnets' net moments 14% too large on average, and gave moments to 13 of 22 that have no magnetic order. Its competing phases and elements may have used any of our builds. Put on one zero, their energies agreed within 0.13 meV per atom in nine of ten, but about one magnetic run in fifty ended in another state."}, "notes": ["The moments are spins alone, and a site's is that within a sphere whose radius is about 0.4 of its atom's shortest bond.", "A label such as Co1 counts that element's sites, in the structure's order.", "r²SCAN puts the magnetic metals Cr, Fe and Co too low in energy beside many of their compounds, so one that has been made can seem unstable, most of all where that element is among its competing phases.", "Plain r²SCAN's moments in the antiferromagnetic metals that we tested were about right where the measured ones are large, but 1 to 2 μB too high where those are about 2 μB or less. Plain r²SCAN also gives moments, small or large, to many metals that have no magnetic order."], "caution": "Some of these results are doubtful; see the notes after them.", "structure": {"cell": {"a": 4.008, "c": 10.312}, "sites": [["Y", "2g", 0, 0.5, 0.2372], ["Co", "1a", 0, 0, 0], ["Co", "1b", 0.5, 0.5, 0], ["Co", "2g", 0, 0.5, 0.6527], ["In", "1c", 0.5, 0.5, 0.5], ["Ge", "1d", 0, 0, 0.5], ["Ge", "2g", 0, 0.5, 0.8793]], "relaxed_in": "r²SCAN", "starting_structure": "a guess, made by putting other elements into a known structure and scaling its cell"}, "values": {"magnetic_order": "antiferromagnetic", "kind_of_order_is_decided_in_this_method": true, "net_moment_μB_per_formula_unit": 0.0, "site_moments_μB": {"Co1": [0.41, -0.41], "Co2": [0.68, -0.68], "Co3": [1.39, -1.39, 1.25, -1.25]}, "list_of_orders": [{"order": "spins opposed in all of the Co1–Co2 pairs at 2.82 Å, none of the Co1–Co1 pairs at 3.99 Å, all of the Co1–Co3 pairs at 4.12 Å and none of the Co3–Co3 pairs at 4.27 Å", "energy_meV_per_magnetic_atom": -0.9}, {"order": "spins opposed in all of the Co1–Co2 pairs at 2.82 Å, none of the Co1–Co1 pairs at 3.99 Å, none of the Co1–Co3 pairs at 4.12 Å and none of the Co3–Co3 pairs at 4.27 Å", "energy_meV_per_magnetic_atom": 0}, {"order": "the ground state's order (spins opposed in half of the Co1–Co2 pairs at 2.82 Å, half of the Co1–Co1 pairs at 3.99 Å, 3/4 of the Co1–Co3 pairs at 4.12 Å and half of the Co3–Co3 pairs at 4.27 Å)", "energy_meV_per_magnetic_atom": 3.5}]}, "ground_state": {"method": "r²SCAN", "program": "dft", "energy_above_hull_meV_per_atom": 140}, "notes_on_the_results": {"notes": ["By their coarse meshes of k-points, the list's energies can be several meV off.", "Spins are opposed in half of the Co2–Co2 pairs at 4.01 Å and in half of the Co3–Co3 pairs at 4.01 Å.", "This is the lowest state found from 13 collinear starts. The list's distances and energies, per magnetic atom, are from rougher runs with fewer k-points, on the structure relaxed from parallel spins. With the two compared states relaxed and with the full k-points, this state lies 6.4 meV per magnetic atom below the state that parallel spins led to. The order that is lowest in the list ends 4.9 meV per magnetic atom above this one. Some spins of a parallel start turned over by themselves, so there is no relaxed parallel state to compare with. One of the rougher runs did end with its spins parallel (1.3 μB on only half of the Co), at +5.6 on the list's scale. The list leaves out further states, from +5.6 up. The atoms that count as magnetic here are 3/4 of the Co.", "In its magnetic order, a distortion strains the crystal by up to 1.1% and shifts atoms by up to 0.07 Å, which is averaged out in the structure that is given."]}}